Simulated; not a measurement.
{"formula": "Pt3Ge2", "space_group": "Cmcm", "property": "pair of antisites", "of": {"defect": "Ge and Pt on each other's sites", "charge": 0}, "method": {"name": "r²SCAN supercell, relaxed in a fixed cell", "program": "dft", "known_error": "It wasn't checked against measurement; in our tests larger cells changed it by up to 0.52 eV, and may change it by more where the two atoms aren't neighbours or leave their sites."}, "notes": ["Two nearby atoms of unlike elements, from among Ge and Pt, were exchanged in a supercell of 60 atoms that repeats every 10.4 Å, and all atoms were relaxed in the fixed cell.", "An element's sites are numbered in the order in which the structure lists them.", "The values leave out spin–orbit coupling.", "The remaining notes are on the crystal's structure and ground state.", "A measured crystal that otherwise matches it is reported with a distortion to a lower symmetry, which the calculated one lacks."], "values": {"energy_to_exchange_two_nearby_atoms_eV": 1.38}, "structure": {"cell": {"a": 3.478, "b": 12.236, "c": 7.606}, "sites": [["Pt", "4c", 0, 0.4653, 0.25], ["Pt", "8f", 0, 0.34, 0.5585], ["Ge", "4a", 0, 0, 0], ["Ge", "4c", 0, 0.2566, 0.25]], "relaxed_in": "r²SCAN", "starting_structure": "a calculated one from the Materials Project"}, "ground_state": {"method": "r²SCAN", "program": "dft", "energy_above_hull_meV_per_atom": 10, "magnetic_order": "none"}, "notes_on_the_results": {"notes": ["The cheapest pair is Ge1–Pt1 (2.61 Å), whose exchange takes 1.38 eV.", "The mean distance to the atoms that were nearest to each site goes from 2.63 to 2.68 Å with Pt on Ge1's site (1 Ge and 7 Pt, which end at 2.39 to 2.76 Å) and from 2.69 to 2.72 Å with Ge on Pt1's site (5 Pt and 4 Ge, which end at 2.39 to 2.93 Å). Those atoms are each site's nearest before the swap, and needn't be so afterwards.", "One Ge lies 6.0 Å away, about as far as the supercell reaches, yet its bond to one Pt, which is 4.4 Å from the defect, goes from 2.66 to 2.76 Å. So the distortion may be that of the defect and its copies together, and a lone one's may differ. A learned potential (PET-OMat) gave DFT its first guesses, and found no other low minimum by pushing the atoms around this pair, leaving aside any in which it goes back. Also relaxed: Ge1–Pt2 (2.66 Å), 0.52 eV higher. That comparison is only on the relaxation's coarser k-points. Further pairs were relaxed only with that potential, which puts Ge2–Pt1 (2.55 Å) and Ge2–Pt2 (2.56 Å) higher, though it can misrank them."]}, "run_times": {"this_property": ["The learned potential PET-OMat, relaxations of a supercell with an antisite pair (60 atoms, 4 defect positions): 33 s on 16 vCPUs (AMD EPYC).", "r²SCAN relaxation in a fixed cell, 3 runs (60 atoms, 3×3×3 k-mesh): from 2.4 min to 2.8 min (both of those: 5 steps) on 16 vCPUs (AMD EPYC), summing to 7.6 min.", "r²SCAN single point, 6 runs: from 12 s (10 atoms, 864 k-points) to 5.9 min (60 atoms, 144 k-points) on 16 vCPUs (AMD EPYC), summing to 20 min.", "r²SCAN single point (10 atoms, 162 k-points): 15 s on 4 vCPUs (AMD EPYC).", "Together these used 7.5 vCPU-hours.", "Its runs, timed or not, include those on the perfect crystal."]}}